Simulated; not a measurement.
{"formula": "La3Rh7Zn2", "space_group": "R-3m", "property": "relaxed structure and formation energy", "method": {"name": "r²SCAN", "program": "dft", "known_error": "On alloys and other crystals with few anions or none in our tests, it missed measured formation enthalpies by 0.05 eV per atom and volumes by 1.5% on average. Its competing phases and elements may have used any of our builds. Put on one zero, their energies agreed within 0.13 meV per atom in nine of ten, but about one magnetic run in fifty ended in another state."}, "notes": ["A learned potential took the relaxation's first steps, and DFT finished it. No distortion of lower symmetry was looked for, except any that an order of spins or orbitals brings, so the crystal may be unstable against one.", "The hull is built from a list of measured and predicted phases of these elements, in the same method. Most of those were relaxed by a learned potential and then loosely by DFT, which in a few left the potential's cell as it was.", "In our tests the cohesive energies of 22 transition metals missed by 0.4 eV per atom on average, and a compound carries its elements' errors in proportion.", "The states at the Fermi level are averaged over about 0.1 eV.", "A label such as La1 counts that element's sites, in the structure's order.", "The formation energy is relative to double hcp La, fcc Rh and hcp Zn.", "Our list of phases has no other structure of this formula, so none was compared."], "structure": {"cell": {"a": 5.452, "c": 25.063}, "sites": [["La", "3a", 0, 0, 0], ["La", "6c", 0, 0, 0.1392], ["Rh", "3b", 0, 0, 0.5], ["Rh", "18h", 0.1656, 0.8344, 0.2521], ["Zn", "6c", 0, 0, 0.3343]], "relaxed_in": "r²SCAN", "before_relaxation": {"source": "a calculated one from the Alexandria database", "space_group": "R-3m", "cell": {"a": 5.49, "c": 25.293}, "sites": [["La", "3a", 0, 0, 0], ["La", "6c", 0, 0, 0.1394], ["Rh", "3b", 0, 0, 0.5], ["Rh", "18h", 0.1654, 0.8346, 0.2518], ["Zn", "6c", 0, 0, 0.3342]]}}, "values": {"formation_energy_eV_per_atom": -0.674, "energy_above_hull_meV_per_atom": 0, "cohesive_energy_eV_per_atom": 5.08, "band_gap_eV": 0.0, "states_at_fermi_level_per_eV_per_atom": 0.45, "unenhanced_sommerfeld_coefficient_mJ_per_K2_per_mol_of_atoms": 1.05, "density_g_per_cm3": 9.79, "volume_Å3_per_atom": 17.92, "magnetic_order": "none", "dimensions_of_bonding": 3, "is_polar": false, "nearest_neighbours_Å": {"Rh–Zn": 2.56, "Rh–Rh": 2.66, "La–Rh": 3.09, "La–Zn": 3.15}, "neighbours": {"La1": "6 Zn at 3.15 Å, 12 Rh at 3.40 Å and 2 La at 3.49 Å", "La2": "12 Rh (6 at 3.09, 3 at 3.22 and 3 at 3.23 Å) and 4 La (3 at 3.44 and 1 at 3.49 Å)", "Rh1": "6 Rh at 2.66 Å and 6 La at 3.22 Å [icosahedron]", "Rh2": "2 Zn at 2.56 and 2.58 Å, 5 Rh (1 at 2.66, 2 at 2.71 and 2 at 2.74 Å) and 5 La (2 at 3.09, 1 at 3.23 and 2 at 3.40 Å) [icosahedron]", "Zn": "6 Rh (3 at 2.56 and 3 at 2.58 Å), 3 La at 3.15 Å and 3 Zn at 3.15 Å"}, "lowest_mixture_of_other_formulas": [{"formula": "LaRh2", "space_group": "Fd-3m", "share_of_atoms": 0.667, "formation_energy_eV_per_atom": -0.731, "structure_is_from": "the Materials Project"}, {"formula": "RhZn", "space_group": "Pm-3m", "share_of_atoms": 0.167, "formation_energy_eV_per_atom": -0.436, "structure_is_from": "the Materials Project"}, {"formula": "LaRh2Zn3", "space_group": "P6/mmm", "share_of_atoms": 0.167, "formation_energy_eV_per_atom": -0.65, "structure_is_from": "our own calculations"}], "energy_above_that_mixture_meV_per_atom": -5}, "notes_on_the_results": {"notes": ["The relaxed crystal is itself among the listed phases, one from Alexandria.", "No lower state came from starting with parallel spins."]}, "run_times": {"relaxation_and_ground_state": ["The learned potential PET-MAD, first guess at the structure, which DFT may not use (12 atoms): 10 s on 4 vCPUs (AMD EPYC).", "r²SCAN single point, 5 runs (12 atoms): from 14 s (49 k-points, spin-polarised) to 29 s (500 k-points) on 4 vCPUs (AMD EPYC), summing to 1.7 min.", "r²SCAN relaxation (12 atoms, 196 k-points, 5 steps): 10 s on 16 vCPUs (AMD EPYC).", "r²SCAN single point with band energies (12 atoms, 196 k-points, bands at 150 k-points): 16 s on 16 vCPUs (AMD EPYC).", "Together these used 15 vCPU-minutes."]}}